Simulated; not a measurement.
{"series": "hfac* + H2O* → Hhfac* + OH* (Hhfac is hexafluoroacetylacetone (enol), C5H2O2F6) (hfac is hexafluoroacetylacetonate, C5HO2F6), on the clean faces of conductors", "what_changes": "the face", "about": "These values are gathered from the members' own records, and the series may have further members that aren't given here. A pair of members is compared in the methods that have both. The methods disagree on it if two put it in opposite orders, each by more than any stated margin, and it's otherwise too close to tell if one is within that margin. Signs are counted likewise. A percentage is null where the mean size is within the margin. Agreement between methods doesn't show that they're right.", "quantities": [{"quantity": "the reaction's energy, in eV", "methods_and_checks": ["Plane-wave PAW DFT. rev-vdW-DF2 made the structures and vibrations, from starts that learned potentials proposed, and r²SCAN+rVV10, optB88-vdW and RPBE are single points on those structures. optB88-vdW is close kin to rev-vdW-DF2, so their agreement shows little, and RPBE has no dispersion, so it binds large fragments too weakly. A star marks what is adsorbed. Each fragment is alone in its cell on a clean face, where a film that grows is crowded and rough. Energies are electronic, with no zero-point energy unless they say so. Against 9 binding energies of H, O and small molecules on Ru, Rh and Ir, derived from measurements, the mean absolute error was 0.33 eV (29% of the mean size) in rev-vdW-DF2, 0.49 (43%) in r²SCAN+rVV10, 0.33 (29%) in optB88-vdW and 0.29 (25%) in RPBE. In rev-vdW-DF2, all of them were too strong. RPBE's error is mostly that of NH₃ and two alkanes, which it binds too weakly or not at all. In rev-vdW-DF2, 7 differences between them of over 0.2 eV (0.61 on average) were 25% off, and 100% had the right sign. So rev-vdW-DF2 missed our pass mark (0.2 eV and 25%, with differences under 50% off and 85% right in sign). Trends between faces are barely tested. No measured case had a halogen, a precursor or a large ligand, or was on Mo or a compound."], "members": [{"member": "Cu(111)", "rev-vdW-DF2": 0.11, "r²SCAN+rVV10": 0.26, "optB88-vdW": 0.12, "RPBE": -0.07}, {"member": "Ir(100)", "rev-vdW-DF2": -0.31, "r²SCAN+rVV10": -0.37, "optB88-vdW": -0.3, "RPBE": -0.09}, {"member": "Ir(111)", "rev-vdW-DF2": 0.2, "r²SCAN+rVV10": 0.21, "optB88-vdW": 0.21, "RPBE": 0.29}, {"member": "Ir(211)", "rev-vdW-DF2": -0.32, "r²SCAN+rVV10": -0.43, "optB88-vdW": -0.32, "RPBE": -0.11}, {"member": "Rh(100)", "rev-vdW-DF2": -0.32, "r²SCAN+rVV10": -0.38, "optB88-vdW": -0.31, "RPBE": -0.1}, {"member": "Rh(111)", "rev-vdW-DF2": 0.04, "r²SCAN+rVV10": -0.04, "optB88-vdW": 0.06, "RPBE": 0.25}, {"member": "Rh(211)", "rev-vdW-DF2": -0.34, "r²SCAN+rVV10": -0.32, "optB88-vdW": -0.37, "RPBE": -0.62}, {"member": "Ru(0001)", "rev-vdW-DF2": -0.06, "r²SCAN+rVV10": -0.07, "optB88-vdW": -0.06, "RPBE": 0.09}], "agreement": {"margin": 0.05, "all methods but RPBE": {"on_each_member's_sign": {"agree": 7, "disagree": 0, "too_close_to_tell": 1}, "on_each_pair's_order": {"agree": 20, "disagree": 1, "too_close_to_tell": 7}}, "all methods": {"on_each_member's_sign": {"agree": 5, "disagree": 2, "too_close_to_tell": 1}, "on_each_pair's_order": {"agree": 14, "disagree": 4, "too_close_to_tell": 10}}, "r²SCAN+rVV10 against rev-vdW-DF2": {"on_each_member's_sign": {"agree": 7, "disagree": 0, "too_close_to_tell": 1}, "on_each_pair's_order": {"agree": 20, "disagree": 0, "too_close_to_tell": 8}, "mean_difference": -0.0175, "mean_absolute_difference_as_percent_of_the_mean_size": 29.4, "mean_absolute_difference_in_changes_between_members_as_percent_of_their_mean_size": 35.5}, "optB88-vdW against rev-vdW-DF2": {"on_each_member's_sign": {"agree": 7, "disagree": 0, "too_close_to_tell": 1}, "on_each_pair's_order": {"agree": 22, "disagree": 0, "too_close_to_tell": 6}, "mean_difference": 0.00375, "mean_absolute_difference_as_percent_of_the_mean_size": 5.3, "mean_absolute_difference_in_changes_between_members_as_percent_of_their_mean_size": 5.9}, "RPBE against rev-vdW-DF2": {"on_each_member's_sign": {"agree": 5, "disagree": 2, "too_close_to_tell": 1}, "on_each_pair's_order": {"agree": 16, "disagree": 2, "too_close_to_tell": 10}, "mean_difference": 0.08, "mean_absolute_difference_as_percent_of_the_mean_size": 91.8, "mean_absolute_difference_in_changes_between_members_as_percent_of_their_mean_size": 81.5}}}, {"quantity": "the barrier, as the rise from the reactants to the highest of them, the top and the products, in eV", "methods_and_checks": ["Plane-wave PAW DFT. rev-vdW-DF2 made the structures and vibrations, from starts that learned potentials proposed, and r²SCAN+rVV10, optB88-vdW and RPBE are single points on those structures. optB88-vdW is close kin to rev-vdW-DF2, so their agreement shows little, and RPBE has no dispersion, so it binds large fragments too weakly. A star marks what is adsorbed. Each fragment is alone in its cell on a clean face, where a film that grows is crowded and rough. Energies are electronic, with no zero-point energy unless they say so. Against 15 barriers of small molecules on Ru, Rh, Ir and NiAl, derived from measurements (three are those of functionals that match molecular beams, one of them RPBE), the mean absolute error was 0.41 eV (46% of the mean size) in rev-vdW-DF2, 0.50 (55%) in r²SCAN+rVV10, 0.35 (39%) in optB88-vdW and 0.16 (18%) in RPBE. On average rev-vdW-DF2 put the 7 from the gas 0.56 eV (77%) too low, the 5 splittings on the surface 0.29 eV (31%) too low and the 3 recombinations 0.28 eV (22%) too high. In rev-vdW-DF2, 29 differences between them of over 0.2 eV (0.87 on average) were 58% off, and 86% had the right sign. So rev-vdW-DF2 missed our pass mark (0.2 eV and 25%, with differences under 50% off and 85% right in sign). RPBE met it. Trends between faces are barely tested. No measured case had a halogen, a precursor or a large ligand, or was on Mo or a silicide."], "members": [{"member": "Cu(111)", "note": "The minimum just before the top, with the reactants side by side, lies 0.29 eV below them apart, so the barrier from there is that much higher.", "r²SCAN+rVV10": 0.3, "optB88-vdW": 0.45, "RPBE": 1.06}, {"member": "Ir(100)", "note": "The minimum just before the top, with the reactants side by side, lies 0.29 eV below them apart, so the barrier from there is that much higher.", "rev-vdW-DF2": 0.15, "r²SCAN+rVV10": 0.15, "optB88-vdW": 0.14, "RPBE": 0.32}, {"member": "Ir(111)", "note": "The minimum just before the top, with the reactants side by side, lies 0.36 eV below them apart, so the barrier from there is that much higher.", "rev-vdW-DF2": 0.2, "r²SCAN+rVV10": 0.21, "optB88-vdW": 0.21, "RPBE": 0.29}, {"member": "Ir(211)", "rev-vdW-DF2": 0.21, "r²SCAN+rVV10": 0.2, "optB88-vdW": 0.21, "RPBE": 0.75}, {"member": "Rh(100)", "note": "The minimum just before the top, with the reactants side by side, lies 0.32 eV below them apart, so the barrier from there is that much higher.", "rev-vdW-DF2": 0.03, "r²SCAN+rVV10": 0.02, "optB88-vdW": 0.02, "RPBE": 0.22}, {"member": "Rh(111)", "note": "The saddle's mode hardly changes the reacting O–H or O–H distance, so it's mainly another motion, such as a turn, a slide or an approach to the slab.", "rev-vdW-DF2": 0.17, "r²SCAN+rVV10": 0.14, "optB88-vdW": 0.17, "RPBE": 0.34}, {"member": "Rh(211)", "rev-vdW-DF2": 0.41, "r²SCAN+rVV10": 0.42, "optB88-vdW": 0.39, "RPBE": 0.51}, {"member": "Ru(0001)", "note": "The minimum just before the top, with the reactants side by side, lies 0.33 eV below them apart, so the barrier from there is that much higher.", "rev-vdW-DF2": 0.1, "r²SCAN+rVV10": 0.14, "optB88-vdW": 0.08, "RPBE": 0.26}]}]}